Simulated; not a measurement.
{"title": "On δ-ZnCl₂(100), one Zn atom takes 1 CH₃ in exchange for the surface's halide", "sort": "ligand exchange", "process": "A model of a step in thermal atomic layer etching. Materials and reagents are varied systematically, so this pair needn't be a known or workable etch.", "surface": "δ-ZnCl₂(100). The reacting atom is one of the top Zn atoms, chosen for its low coordination. It starts with 4 Cl as neighbours, of which no Cl is terminal.", "notation": "Each energy is that of its equation's right side less the left, so it's negative where energy is released. What isn't in square brackets is a gas.", "series": [{"series": "On chlorides, heavier halides and chlorinated surfaces, a metal atom takes 1 CH₃ in exchange for the surface's halide", "what_changes": "the surface", "here": "δ-ZnCl₂(100)"}, {"series": "On δ-ZnCl₂(100), one Zn atom takes 1 of an anionic ligand in exchange for the surface's halide", "what_changes": "the ligand", "here": "CH₃"}, {"series": "On δ-ZnCl₂(100), one Zn atom takes one CH₃ after another", "what_changes": "their number", "here": 1}], "method": {"slab": "The slab was cut from the crystal, at r²SCAN+rVV10's lattice, as a stoichiometric and nonpolar one whose ending the learned potential PET-MAD chose. Both its sides were relaxed in r²SCAN+rVV10 before its lowest atoms were held. For this record DFT relaxed all but the 25 held atoms of the slab's 72 (Zn₂₄Cl₄₈), in a periodic cell of 14.26 by 14.26 Å at 64° (1.82 nm²) that is 30 Å high.", "dft": "Plane-wave PAW DFT in our DFT code, with a cutoff of 570 eV (around which the plane waves fade out), the Γ point alone, Gaussian smearing of 0.02 eV and a dipole correction. Each gas is one molecule in a box, at the same cutoff. Structures were converged on r²SCAN+rVV10's own forces, to 0.03 eV/Å unless a doubt says otherwise, by our optimiser, in which a learned potential only chooses the next point. Each energy is then a single point with a search for lower electronic states, magnetic ones included. The values in HSE06-D3(BJ), rev-vdW-DF2, RPBE and ωB97M-V are such single points on r²SCAN+rVV10's structures, and not those methods' own minima or saddles. RPBE has no dispersion term, so can put a state that dispersion binds, as it does a large adsorbed molecule, far too high.", "search": "Each changed surface was searched with the potential PET-MAD-S 1.6, learned from r²SCAN without spin, with D3(BJ) added, in 144 to 960 relaxations from random starts, short hot dynamics, ligands placed anew and hops of anions. Only forms in which every ligand is whole and bonded to the reacting atom, and no other metal atom has moved by over 1.6 Å, were counted. Those counts include a deeper search, from new starts and with more moves of anions, for the surface without its Zn atom and 2 Cl. The vacancy was also searched without the limit on moves. Molecules' shapes and spins were searched with the learned potential OrbMol-v2. DFT relaxed the lowest one or few of each, and its own lowest is given. A lower form may exist.", "crystal": "The bulk crystal is ZnCl₂ in the space group Pna2_1, relaxed in r²SCAN+rVV10, with a 4×3×4 mesh of k-points."}, "known_errors": ["This sort missed our check against the temperatures at which chlorosilanes and TiCl₄ begin to etch fluoride powders, which tests only an order. Over 17 cases, the energy of an atom's whole removal from one flat face in r²SCAN+rVV10 put 28 of 38 like pairs (74%) in the measured order, where the mark was 75% and chance gives 50%. Those cases rest on seven slabs, and no other ligand or sort of surface was tested.", "A search with twice the effort and another seed led DFT to a form of one of the changed surfaces over 0.1 eV lower in 11 of 46 repeated cases (by up to 1.33 eV). Those repeats were made without any deeper search. On halides, slabs with 1.5 to 2.1 times the atoms changed 12 cases' energies by 0.076 eV on average (2.1% of their mean size), and by at most 0.22. VASP, on the same structures and where it found the same total moments, changed 26 cases' energies by 0.035 eV on average (1.3% of their mean size), and by at most 0.18. A finer k-mesh changed 24 cases' energies by 0.007 eV on average (0.2% of their mean size), and by at most 0.08.", "With two or more ligands on the atom, one search alone can miss a far lower form. ", "Molecules and crystals passed our check of the changes between like cases, against measured or tabulated enthalpies, which include the vibrations that these energies lack. r²SCAN+rVV10's mean errors, with their shares of the enthalpies' mean size, were 0.17 eV (5%) for 19 sublimations of halides, 0.10 eV (9%) for 13 gaseous dimers and adducts, 0.31 eV (33%) for 9 gas reactions that each exchange two to four F for Cl (half of it from InF₃ alone) and 0.33 eV (35%) for 4 reactions that form gaseous acetylacetonates. In the first two groups its values mostly lie above the enthalpies. On r²SCAN+rVV10's structures the four shares were 4, 8, 50 and 52% in HSE06-D3(BJ); 11, 10, 39 and 46% in rev-vdW-DF2; 43, 42, 41 and 53% in RPBE; 4, 5, 35 and 24% in ωB97M-V.", "Energies are electronic ones, extrapolated to no smearing, with no zero-point, thermal or entropy terms and no spin–orbit coupling. They hold for this slab and coverage, and the slab's size wasn't varied for this case.", "These are differences between minima. No barrier was calculated, nor any decomposition of the ligands, and each gas is the one written molecule, though some would condense or form larger ones."], "values": [{"quantity": "energy to take up the last ligand from its acid", "definition": "[the starting surface] + CH₄ → [the surface with 1 CH₃ on its Zn atom and 1 Cl fewer] + HCl", "eV": {"r²SCAN+rVV10": 2.19, "HSE06-D3(BJ)": 2.21, "rev-vdW-DF2": 2.1, "RPBE": 2.14, "ωB97M-V": 2.21}, "agreement": "The 4 methods with dispersion agree on the sign, and span 0.11 eV, or 5% of r²SCAN+rVV10's value. RPBE, without dispersion, has the same sign as r²SCAN+rVV10."}, {"quantity": "energy for the atom to leave with its ligands", "definition": "[the surface with 1 CH₃ on its Zn atom and 1 Cl fewer] → [the surface without its Zn atom and 2 Cl] + ZnCl(CH₃)", "eV": {"r²SCAN+rVV10": 1.76, "HSE06-D3(BJ)": 1.77, "rev-vdW-DF2": 1.38, "RPBE": 0.3, "ωB97M-V": 1.66}, "agreement": "The 4 methods with dispersion agree on the sign, and span 0.39 eV, or 22% of r²SCAN+rVV10's value. RPBE, without dispersion, has the same sign as r²SCAN+rVV10."}, {"quantity": "energy for the atom to leave as its plain halide", "definition": "[the starting surface] → [the surface without its Zn atom and 2 Cl] + ZnCl₂", "eV": {"r²SCAN+rVV10": 2.59, "HSE06-D3(BJ)": 2.62, "rev-vdW-DF2": 2.22, "RPBE": 1.17, "ωB97M-V": 2.52}, "agreement": "The 4 methods with dispersion agree on the sign, and span 0.40 eV, or 15% of r²SCAN+rVV10's value. RPBE, without dispersion, has the same sign as r²SCAN+rVV10."}, {"quantity": "energy of the whole removal from this site", "definition": "[the starting surface] + CH₄ → [the surface without its Zn atom and 2 Cl] + ZnCl(CH₃) + HCl", "eV": {"r²SCAN+rVV10": 3.96, "HSE06-D3(BJ)": 3.98, "rev-vdW-DF2": 3.47, "RPBE": 2.44, "ωB97M-V": 3.87}, "agreement": "The 4 methods with dispersion agree on the sign, and span 0.51 eV, or 13% of r²SCAN+rVV10's value. RPBE, without dispersion, has the same sign as r²SCAN+rVV10."}, {"quantity": "energy of the vacancy's healing", "definition": "[the surface without its Zn atom and 2 Cl] → [the surface without its Zn atom and 2 Cl, with its other metal atoms free to change sites]", "eV": {"r²SCAN+rVV10": -0.78, "HSE06-D3(BJ)": -0.8, "rev-vdW-DF2": -0.72, "RPBE": -0.49, "ωB97M-V": -0.75}, "agreement": "The 4 methods with dispersion agree on the sign, and span 0.08 eV, or 10% of r²SCAN+rVV10's value. RPBE, without dispersion, has the same sign as r²SCAN+rVV10."}, {"quantity": "energy of the whole removal from the bulk crystal", "definition": "[one Zn atom's share of the bulk crystal] + CH₄ → ZnCl(CH₃) + HCl", "eV": {"r²SCAN+rVV10": 2.99, "HSE06-D3(BJ)": 2.98, "rev-vdW-DF2": 2.56, "RPBE": 1.71, "ωB97M-V": 2.92}, "agreement": "The 4 methods with dispersion agree on the sign, and span 0.43 eV, or 14% of r²SCAN+rVV10's value. RPBE, without dispersion, has the same sign as r²SCAN+rVV10."}], "notes": ["In the search for the surface with 1 CH₃ on its Zn atom and 1 Cl fewer, the learned potential met a form 0.30 eV below its own lowest, in which a ligand was no longer bonded to the reacting atom, and which DFT didn't calculate. That form was passed over, so the state may be metastable.", "The energies of leaving and removal are to the vacancy at the atom's own site. Adding the energy of healing gives them once its neighbours have moved."], "states": {"about": "All of these are r²SCAN+rVV10's, unless a key names another method. An atom's number is its place in the cell, and a bonded neighbour is any atom within about 1.3 times the sum of the covalent radii. A slab's gap and edges are those of the whole thin slab at its k-points, surface states and underside included, so they aren't the material's own. Where a molecule has no bound empty level, its LUMO is a state of its box. The dipole is the whole cell's, and is positive where its positive end is on top. Numbers differ from state to state. Positions are those of the reacting atom, its ligands and their bonded neighbours, or of the atoms around a vacancy, with the vacuum along +z.", "each": [{"state": "the starting surface", "formula": "Zn₂₄Cl₄₈", "bonded_neighbours_Å": {"Zn21": "Cl45 2.27, Cl48 2.27, Cl63 2.29, Cl62 2.31"}, "bonds_that_tie_it_to_the_surface_Å": {"Zn21": [2.27, 2.27, 2.29, 2.31]}, "bader_charges_e": {"Zn21": 1.19}, "gap_eV": {"r²SCAN+rVV10": 3.82, "HSE06-D3(BJ)": 4.74}, "band_edges_from_the_vacuum_eV": {"r²SCAN+rVV10": {"highest_filled": -7.2, "lowest_empty": -3.38}, "HSE06-D3(BJ)": {"highest_filled": -7.83, "lowest_empty": -3.09}}, "dipole_e_Å": 0.49, "positions_Å": "Zn21 11.65 11.70 14.50; Cl45 13.78 12.43 14.23; Cl48 10.77 11.55 12.42; Cl62 10.35 13.33 15.52; Cl63 11.75 9.76 15.71"}, {"state": "the surface with 1 CH₃ on its Zn atom and 1 Cl fewer", "formula": "Zn₂₄CH₃Cl₄₇", "other_starts_relaxed_by_dft_lie_higher_by_eV": [0.02, 0.04, 0.2], "bonded_neighbours_Å": {"Zn21": "C72 2.06, Cl62 2.31, Cl45 2.32, Cl48 2.34"}, "bonds_that_tie_it_to_the_surface_Å": {"Zn21": [2.31, 2.32, 2.34]}, "ligands'_bonds_to_metal_atoms_Å": ["CH₃: C72–Zn11 2.17, C72–Zn21 2.06"], "rise_from_its_starting_place_Å": 0.16, "bader_charges_e": {"Zn21": 1.11, "C72": -0.52, "sum over the ligands": -0.36}, "gap_eV": {"r²SCAN+rVV10": 3.82, "HSE06-D3(BJ)": 4.74}, "band_edges_from_the_vacuum_eV": {"r²SCAN+rVV10": {"highest_filled": -7.0, "lowest_empty": -3.18}, "HSE06-D3(BJ)": {"highest_filled": -7.63, "lowest_empty": -2.89}}, "dipole_e_Å": 0.69, "positions_Å": "Zn11 12.51 7.89 14.52; Zn21 11.58 11.74 14.67; Cl45 13.73 12.53 14.29; Cl48 10.74 11.75 12.48; Cl62 10.30 13.41 15.63; C72 11.81 9.79 15.28; H73 11.27 9.54 14.36; H74 12.90 9.89 15.30; H75 11.31 9.56 16.21"}, {"state": "CH₄", "formula": "CH₄", "bonded_neighbours_Å": {"H1": "C2 1.09"}, "bader_charges_e": {"H1": -0.01, "C2": 0.02}}, {"state": "HCl", "formula": "HCl", "bonded_neighbours_Å": {"H1": "Cl2 1.28"}, "bader_charges_e": {"H1": 0.29, "Cl2": -0.29}}, {"state": "the surface without its Zn atom and 2 Cl", "formula": "Zn₂₃Cl₄₆", "other_starts_relaxed_by_dft_lie_higher_by_eV": [0.04, 0.05, 0.1, 0.15, 0.31], "bonded_neighbours_Å": {"Cl47": "Zn15 2.44, Zn20 2.44, Zn19 2.46", "Cl44": "Zn15 2.26, Zn16 2.30", "Zn15": "Cl40 2.25, Cl41 2.26, Cl44 2.26, Cl47 2.44", "Zn19": "Cl57 2.24, Cl51 2.25, Cl55 2.25, Cl47 2.46", "Zn16": "Cl39 2.25, Cl60 2.26, Cl44 2.30, Cl59 2.32", "Zn11": "Cl38 2.26, Cl45 2.29, Cl58 2.29, Cl35 2.30", "Cl60": "Zn16 2.26, Zn9 2.28", "Zn9": "Cl33 2.26, Cl60 2.28, Cl42 2.30, Cl56 2.31"}, "gap_eV": {"r²SCAN+rVV10": 3.77, "HSE06-D3(BJ)": 4.7}, "dipole_e_Å": 0.41, "positions_Å": "Zn9 18.07 11.44 13.93; Zn11 4.97 19.63 13.51; Zn15 12.40 14.30 13.36; Zn16 15.79 14.43 14.36; Zn19 8.75 14.84 13.84; Cl44 13.97 13.02 14.37; Cl47 10.38 13.01 13.81; Cl60 17.35 13.09 15.32"}, {"state": "ZnCl(CH₃)", "formula": "ZnCH₃Cl", "bonded_neighbours_Å": {"Zn1": "C3 1.90, Cl2 2.08"}, "bader_charges_e": {"Zn1": 0.91, "Cl2": -0.6, "C3": -0.34}, "homo_lumo_gap_eV": {"r²SCAN+rVV10": 6.69, "HSE06-D3(BJ)": 7.22}, "positions_Å": "Zn1 8.17 8.41 7.59; Cl2 6.41 8.59 6.50; C3 9.78 8.25 8.58; H4 10.62 8.64 8.00; H5 9.71 8.80 9.51; H6 9.98 7.20 8.81"}, {"state": "ZnCl₂", "formula": "ZnCl₂", "bonded_neighbours_Å": {"Zn1": "Cl3 2.05, Cl2 2.05"}, "bader_charges_e": {"Zn1": 1.09, "Cl3": -0.55}}, {"state": "the surface without its Zn atom and 2 Cl, with its other metal atoms free to change sites", "formula": "Zn₂₃Cl₄₆", "other_starts_relaxed_by_dft_lie_higher_by_eV": [0.44, 0.49], "bonded_neighbours_Å": {"Zn15": "Cl60 2.26, Cl59 2.27, Cl39 2.27, Cl40 2.28", "Cl60": "Zn20 2.25, Zn15 2.26", "Cl59": "Zn15 2.27, Zn19 2.27", "Zn20": "Cl60 2.25, Cl47 2.27, Cl49 2.27, Cl46 2.28", "Zn11": "Cl43 2.25, Cl45 2.27, Cl52 2.28, Cl56 2.31", "Cl45": "Zn10 2.27, Zn11 2.27", "Zn14": "Cl48 2.27, Cl38 2.28, Cl61 2.30, Cl58 2.31", "Zn10": "Cl51 2.25, Cl32 2.26, Cl45 2.27, Cl33 2.27"}, "gap_eV": {"r²SCAN+rVV10": 3.81, "HSE06-D3(BJ)": 4.74}, "dipole_e_Å": 0.57}]}, "run_times": ["r²SCAN+rVV10 relaxation in our DFT code, with the learned potential PET-MAD choosing the steps, 15 runs (69 to 75 atoms): 26 to 174 s each on 16 vCPUs (AMD EPYC, Intel Xeon).", "r²SCAN+rVV10 single point in our DFT code, with a search for lower electronic states, 15 runs (69 to 75 atoms): 45 to 166 s each on 16 vCPUs (AMD EPYC, AMD EPYC 9755, Intel Xeon, Intel Xeon 6975P-C).", "search for low forms with the learned potential PET-MAD and D3(BJ), 5 runs (69 to 75 atoms): 653 to 3,080 s each on 16 vCPUs (AMD EPYC, Intel Xeon).", "search for low forms with the learned potential PET-MAD and D3(BJ) (72 atoms): 1,075 s on 32 vCPUs (AMD EPYC).", "rev-vdW-DF2 single point in our DFT code, with a search for lower electronic states, 4 runs (69 to 75 atoms): 39 to 100 s each on 16 vCPUs (AMD EPYC, Intel Xeon).", "RPBE single point in our DFT code, with a search for lower electronic states, 4 runs (69 to 75 atoms): 20 to 52 s each on 16 vCPUs (AMD EPYC, Intel Xeon).", "HSE06-D3(BJ) single point in our DFT code, with a search for lower electronic states (72 atoms): 16 s on one H100.", "ωB97M-V single point in our DFT code, with a search for lower electronic states, 2 runs (69 to 72 atoms): 34 to 36 s each on one H200.", "HSE06-D3(BJ) single point in our DFT code, with a search for lower electronic states, 2 runs (69 to 75 atoms): 200 to 543 s each on 16 vCPUs (AMD EPYC, Intel Xeon).", "ωB97M-V single point in our DFT code, with a search for lower electronic states, 2 runs (69 to 75 atoms): 724 to 1,076 s each on 16 vCPUs (AMD EPYC).", "search for a molecule's low forms with the learned potential OrbMol-v2, 4 runs (2 to 6 atoms): 9 to 17 s each on 8 vCPUs (AMD EPYC).", "r²SCAN+rVV10 relaxation of a molecule in our DFT code, with the learned potential OrbMol-v2 choosing the steps, 4 runs (2 to 6 atoms): 12 to 20 s each on 16 vCPUs (AMD EPYC).", "r²SCAN+rVV10 single point of a molecule in our DFT code, with a search for lower electronic states, 4 runs (2 to 6 atoms): 34 to 93 s each on 8 vCPUs (AMD EPYC, Intel Xeon).", "rev-vdW-DF2 single point of a molecule in our DFT code, with a search for lower electronic states, 4 runs (2 to 6 atoms): 21 to 80 s each on 8 vCPUs (AMD EPYC, Intel Xeon).", "RPBE single point of a molecule in our DFT code, with a search for lower electronic states, 4 runs (2 to 6 atoms): 9 to 43 s each on 8 vCPUs (AMD EPYC, Intel Xeon).", "HSE06-D3(BJ) single point of a molecule in our DFT code, with a search for lower electronic states, 4 runs (2 to 6 atoms): 17 to 96 s each on 8 vCPUs (AMD EPYC, Intel Xeon).", "ωB97M-V single point of a molecule in our DFT code, with a search for lower electronic states, 3 runs (2 to 5 atoms): 60 to 72 s each on 8 vCPUs (AMD EPYC).", "a run of our DFT code that needed more memory (6 atoms): 205 s on 8 vCPUs (Intel Xeon).", "ωB97M-V single point of a molecule in our DFT code, with a search for lower electronic states (6 atoms): 169 s on 16 vCPUs (Intel Xeon).", "HSE06-D3(BJ) single point in our DFT code, with a search for lower electronic states (69 atoms): 14 s on one H200.", "r²SCAN+rVV10 single point of the bulk crystal in our DFT code, with a search for lower electronic states (12 atoms): 8 s on 16 vCPUs (AMD EPYC).", "rev-vdW-DF2 single point of the bulk crystal in our DFT code, with a search for lower electronic states (12 atoms): 7 s on 16 vCPUs (AMD EPYC).", "RPBE single point of the bulk crystal in our DFT code, with a search for lower electronic states (12 atoms): 6 s on 16 vCPUs (AMD EPYC).", "HSE06-D3(BJ) single point of the bulk crystal in our DFT code, with a search for lower electronic states (12 atoms): 15 s on one H200.", "ωB97M-V single point of the bulk crystal in our DFT code, with a search for lower electronic states (12 atoms): 20 s on one H200."]}